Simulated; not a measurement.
{"formula": "Li8HgAl2", "space_group": "R-3m", "property": "relaxed structure and formation energy", "method": {"name": "r²SCAN", "program": "our DFT code", "known_error": "On alloys and other crystals with few anions or none in our tests, it missed measured formation enthalpies by 0.05 eV per atom and volumes by 1.5% on average. Its competing phases and elements may have used any of our builds. Put on one zero, their energies agreed within 0.13 meV per atom in nine of ten, but about one magnetic run in fifty ended in another state."}, "notes": ["A learned potential took the relaxation's first steps, and DFT finished it. No distortion of lower symmetry was looked for, except any that an order of spins or orbitals brings, so the crystal may be unstable against one.", "The values with spin–orbit coupling rest on a further run, with no atom moved. All the others leave it out. In our tests on six compounds, our DFT code and VASP differed by 0.01 eV per atom on average in the coupling's effect on the formation energy.", "The hull is built from a list of measured and predicted phases of these elements, in the same method. Most of those were relaxed by a learned potential and then loosely by DFT, which in a few left the potential's cell as it was.", "The states at the Fermi level are averaged over about 0.1 eV.", "A label such as Li1 counts that element's sites, in the structure's order.", "Our list of phases has no other structure of this formula, so none was compared."], "values": {"formation_energy_eV_per_atom": -0.181, "energy_above_hull_meV_per_atom": 17, "cohesive_energy_eV_per_atom": 2.02, "band_gap_eV": 0.0, "states_at_fermi_level_per_eV_per_atom": 0.37, "unenhanced_sommerfeld_coefficient_mJ_per_K2_per_mol_of_atoms": 0.87, "density_g_per_cm3": 2.76, "volume_Å3_per_atom": 16.97, "magnetic_order": "none", "formation_energy_with_spin_orbit_eV_per_atom": -0.195, "band_gap_with_spin_orbit_eV": 0.0, "states_at_fermi_level_with_spin_orbit_per_eV_per_atom": 0.37, "dimensions_of_bonding": 3, "is_polar": false, "nearest_neighbours_Å": {"Al–Al": 2.64, "Li–Li": 2.65, "Li–Hg": 2.75}, "neighbours": {"Li1": "7 Li (1 at 2.65, 3 at 2.73 and 3 at 3.22 Å), 1 Hg at 2.75 Å and 3 Al at 2.85 Å", "Li2": "5 Li (1 at 2.65, 3 at 2.71 and 1 at 2.76 Å) and 6 Al (3 at 2.85 and 3 at 3.10 Å)", "Li3": "8 Li at 2.73 to 3.00 Å and 3 Al at 3.16 Å", "Li4": "3 Hg at 2.80 Å, 1 Al at 2.88 Å and 10 Li at 2.89 to 3.23 Å", "Hg": "8 Li (2 at 2.75 and 6 at 2.80 Å) [cube]", "Al": "1 Al at 2.64 Å and 13 Li at 2.85 to 3.16 Å"}, "lowest_mixture_of_other_formulas": [{"formula": "Li2Al", "space_group": "Cmcm", "share_of_atoms": 0.545, "formation_energy_eV_per_atom": -0.167, "structure_is_from": "the Materials Project"}, {"formula": "Li4Hg", "space_group": "I4/m", "share_of_atoms": 0.455, "formation_energy_eV_per_atom": -0.236, "structure_is_from": "Alexandria"}], "energy_above_that_mixture_meV_per_atom": 17}, "structure": {"cell": {"a": 4.588, "c": 30.73}, "sites": [["Li", "6c", 0, 0, 0.0896], ["Li", "6c", 0, 0, 0.1758], ["Li", "6c", 0, 0, 0.2657], ["Li", "6c", 0, 0, 0.3634], ["Hg", "3a", 0, 0, 0], ["Al", "6c", 0, 0, 0.457]], "relaxed_in": "r²SCAN", "before_relaxation": {"source": "a calculated one from the Open Quantum Materials Database", "space_group": "R-3m", "cell": {"a": 4.495, "c": 30.186}, "sites": [["Li", "6c", 0, 0, 0.0901], ["Li", "6c", 0, 0, 0.1762], ["Li", "6c", 0, 0, 0.2661], ["Li", "6c", 0, 0, 0.3635], ["Hg", "3a", 0, 0, 0], ["Al", "6c", 0, 0, 0.4562]]}}, "notes_on_the_results": {"notes": ["The formation energy is relative to bcc Li, solid Hg and fcc Al.", "The relaxed crystal is itself among the listed phases, one from OQMD.", "No lower state came from starting with parallel or opposed spins. The first, coarse run had moments, which died in the relaxation."]}, "run_times": {"relaxation_and_ground_state": ["The learned potential PET-MAD, first guess at the structure, which DFT may not use (11 atoms): 13 s on 4 vCPUs (AMD EPYC).", "Our DFT code, r²SCAN single point, 11 runs (11 atoms): from 7 s (242 k-points, light settings) to 24 s (242 k-points, spin-polarised, light settings) on 4 vCPUs (Intel Xeon), summing to 2.8 min.", "Our DFT code, r²SCAN relaxation, 2 runs (11 atoms): 10 s (256 k-points, spin-polarised, 5 steps) and 12 s (578 k-points, 4 steps) on 16 vCPUs (Intel Xeon).", "Our DFT code, r²SCAN single point with band energies (11 atoms, 338 k-points, bands at 154 k-points): 10 s on 16 vCPUs (Intel Xeon).", "Our DFT code, r²SCAN single point with density of states (11 atoms, 100 k-points, 800-point k-mesh for the density of states): 15 s on 4 vCPUs (Intel Xeon).", "Our DFT code, r²SCAN+SOC single point with density of states (11 atoms, 100 k-points, 800-point k-mesh for the density of states): 6 s on 16 vCPUs (AMD EPYC).", "Together these used 23 vCPU-minutes."]}}